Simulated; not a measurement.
{"formula": "LuVO4", "space_group": "I4_1/amd", "property": "pair of antisites", "of": {"defect": "Lu and V on each other's sites", "charge": 0}, "method": {"name": "r²SCAN supercell, relaxed in a fixed cell", "program": "dft", "known_error": "It wasn't checked against measurement; in seven tests a larger cell changed it by up to 0.34 eV, and may change it by more where the two atoms aren't neighbours or leave their sites."}, "notes": ["Two nearby atoms of unlike elements, from among Lu and V, were exchanged in a supercell of 96 atoms that repeats every 11.7 Å, and all atoms were relaxed in the fixed cell.", "Only the neutral defect was calculated, though in a crystal with a gap a charged one may cost less.", "The remaining notes are on the crystal's structure and ground state.", "In our tests on thirteen oxides of pentavalent V, the gap in r²SCAN was from 13% narrower than the measured one to 30% wider, and more often wider."], "values": {"energy_to_exchange_two_nearby_atoms_eV": 6.58}, "structure": {"origin_choice": 2, "cell": {"a": 7.017, "c": 6.214}, "sites": [["Lu", "4a", 0, 0.75, 0.125], ["V", "4b", 0, 0.25, 0.375], ["O", "16h", 0, 0.0632, 0.1995]], "relaxed_in": "r²SCAN", "starting_structure": "a measured one from the Crystallography Open Database"}, "ground_state": {"method": "r²SCAN", "program": "dft", "energy_above_hull_meV_per_atom": 0, "magnetic_order": "none"}, "notes_on_the_results": {"notes": ["The pair is Lu–V (3.11 Å), whose exchange takes 6.58 eV.", "The mean distance to the atoms that were nearest to each site goes from 2.33 to 2.29 Å with V on Lu's site and from 1.71 to 2.11 Å with Lu on V's site. The distances that shorten by 0.4 Å or more, to under 3.6 Å, are 2 O–V from 2.41 to 1.71 Å, 1 O–V from 2.25 to 1.79 Å, 1 Lu–V from 3.84 to 3.23 Å, 1 Lu–O from 3.77 to 2.66 Å, 1 V–V from 3.84 to 3.37 Å, 2 Lu–O from 3.77 to 3.25 Å and 4 more, which may include new bonds. Besides, 1 V, 1 Lu and 1 O move by 0.6 to 1.0 Å.", "The crystal's gap in r²SCAN is 3.32 eV, and the swap leaves 8.0 electrons in it, about 0.4 eV above the valence band, and 2.0 empty states in it, about 2.2 eV above the valence band, and 4.0 empty states in it, about 2.7 eV above the valence band. Further filled levels lie up to about 0.1 eV above the valence band.", "A learned potential (PET-OMat) gave DFT its first guess. It also pushed the atoms around this pair to look for other minima, and the lowest that it reached in that way led DFT to the form that counts. Also relaxed: the same pair from its first guess, 0.62 eV higher."]}, "run_times": {"this_property": ["The learned potential PET-OMat, relaxations of a supercell with an antisite pair (96 atoms, 1 defect position): 97 s on 16 vCPUs (Intel Xeon).", "r²SCAN relaxation in a fixed cell, 3 runs (96 atoms, 4 k-points): from 2.5 min (5 steps) to 10 min (9 steps) on 16 vCPUs (AMD EPYC), summing to 20 min.", "r²SCAN single point, 5 runs (96 atoms): from 1.9 min to 5.9 min (both of those: 4 k-points, spin-polarised) on 16 vCPUs, summing to 16 min.", "r²SCAN single point, 2 runs (12 atoms): 6 s (32 k-points) and 12 s (6×6×6 k-mesh) on 4 vCPUs (AMD EPYC).", "Together these used 10 vCPU-hours.", "Its runs, timed or not, include those on the perfect crystal."]}}